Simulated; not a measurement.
{"formula": "RbK2Mn2F7", "space_group": "I4/mmm", "property": "lattice thermal conductivity", "of": {"temperature_K": 600}, "method": {"name": "the phonons' Boltzmann equation with three-phonon, four-phonon and isotope scattering but none by spins, and wave-like tunnelling between branches, on forces from r²SCAN+U", "program": "The DFT code, phono3py 4.13 and FourPhonon 1.3, with our own scripts for the force constants", "known_error": "In our tests near 300 K, some in PBEsol, crystals that were too anharmonic for this method or had imaginary modes came out at 0.3 to 4 times the measured value."}, "notes": ["The crystal is taken as perfectly ordered, and any mixing of its elements on one kind of site, as in a solid solution, would usually lower the conductivity, and greatly if their masses differ widely.", "An element's sites are numbered in the order in which the structure lists them.", "Wavevectors q are in the reciprocal axes of the conventional cell.", "The remaining notes are on the crystal's structure and ground state.", "In our tests on five chlorides and bromides, the gap in r²SCAN with a U was up to 1.5 eV too narrow. We have tested no fluoride, whose gap may be several eV too narrow.", "r²SCAN+U can choose the wrong magnetic order, or give one to a crystal that really has none."], "caution": "Some of these results are doubtful; see the notes after them.", "values": {"conductivity_W_per_m_K": null}, "structure": {"cell": {"a": 4.213, "c": 21.635}, "sites": [["Rb", "2a", 0, 0, 0], ["K", "4e", 0, 0, 0.1855], ["Mn", "4e", 0, 0, 0.4008], ["F", "2b", 0, 0, 0.5], ["F", "4e", 0, 0, 0.3044], ["F", "8g", 0, 0.5, 0.0986]], "relaxed_in": "r²SCAN+U (U = 1.7 eV on Mn)", "starting_structure": "a calculated one from the Materials Project"}, "ground_state": {"method": "r²SCAN+U", "program": "dft", "energy_above_hull_meV_per_atom": 0, "magnetic_order": "antiferromagnetic"}, "notes_on_the_results": {"notes": ["The conductivity isn't settled, since in displacements as large as thermal motion's at 600 K the cubic forces are 34.3% of the harmonic ones, and we trust force constants of the lattice at rest only up to 30%. The fitted force constants give no imaginary phonon.", "Its phonons' widths are on average 41.6% of their frequencies, counting none as over 100%, where we trust this perturbation theory only up to 8%. Without four-phonon scattering, whose calculated rates are unsure once they are so high, the mean width would be 16.4%. The solution itself came to 0.73 W/(m K), as a mean over directions. That and the figures below may be far off, and count as no values. In our tests, crystals that were too anharmonic mostly came out at 0.4 to 0.9 times their measured conductivities, but CuI at 4 times. The force constants were fitted to the forces in 40 randomly displaced supercells, with Born charges found by perturbation theory with PBEsol+U, on the crystal as relaxed in that, with a U of 3.9 eV on Mn.", "By direction, the solution came to 0.76 W/(m K) in the plane of a and b, and 0.66 along c.", "The forces are those of the antiferromagnetic state that was calculated, at 0 K. Its spins then have less symmetry than the crystal, so the fit averages the force constants over their domains, and misses the harmonic forces by 0.6%. Heat that the spins carry is left out, and so is their scattering of phonons. That scattering would lower the lattice's part, above all where the spins are disordered. In our test at 300 K, MnF₂, MnO and MnTe, and NiO and Fe₂O₃ with a U, came out at 0.7 to 1.4 times their measured conductivities, but Cr₂O₃ at 3.4 times.", "The heat capacity is 2.53 MJ/(m³ K). In displacements as large as classical thermal motion's, the cubic forces are 34% of the harmonic ones. The strongest bonds set that figure, which says little of a loosely held atom. Over all the modes, most of which carry little heat, the phonons' widths are on average 41.6% of their frequencies, and would be 16.4% without four-phonon scattering. Four-phonon collisions make 40% of the scattering of those that carry the heat.", "Half of the heat is carried by phonons below 106 cm⁻¹, and nine tenths below 353, in a spectrum that reaches 491. Half is carried by free paths of over 0.54 nm, in modes that hold 2.3% of the heat capacity. Half is carried by phonons that are faster than 2.3 km/s, and half by those that live longer than 0.23 ps. These medians follow whichever modes still carry the heat, so more scattering can raise them.", "By frequency, in steps of 50 cm⁻¹ from zero, the shares of the heat are 41, 8, 6, 11, 13, 8, 3 and 8%, with 3% above 400. By branch, counted from the lowest at each wavevector, the first 6 carry 17, 14, 15, 1, 1 and 0%, and the other 30 together 52%.", "These are the 8 modes with the largest shares of the heat on this mesh of 726 wavevectors, each with its number of equivalent wavevectors, its frequency, speed and lifetime, and their joint share: branch 1 at q = (1/11, 0, 0), ×4, 17 cm⁻¹, 2.5 km/s, 7.2 ps, 3.7%; branch 3 at q = (0, 0, 1/3), ×2, 27 cm⁻¹, 5.1 km/s, 5.3 ps, 3.6%; branch 3 at q = (1/11, 0, 0), ×4, 38 cm⁻¹, 4.9 km/s, 1.7 ps, 3.4%; branch 3 at q = (1/11, 0, 1/3), ×8, 43 cm⁻¹, 4.5 km/s, 1.3 ps, 3.4%; branch 2 at q = (1/11, 0, 1/3), ×8, 25 cm⁻¹, 2.9 km/s, 2.7 ps, 2.9%; branch 1 at q = (0, 0, 1/3), ×2, 12 cm⁻¹, 2.3 km/s, 19 ps, 2.6%; branch 2 at q = (0, 0, 1/3), ×2, 12 cm⁻¹, 2.3 km/s, 19 ps, 2.6%; branch 1 at q = (1/11, 0, 1/3), ×8, 22 cm⁻¹, 2.4 km/s, 3.1 ps, 2.3%. The modes nearest Γ also stand for the longer waves that the mesh misses, so their shares, and those of the lowest frequencies, depend on the mesh. The four-phonon rates are sampled at random, so the lifetime and share of a mode that is scattered mostly that way can be far off.", "It would be 41% higher without four-phonon scattering, the same with one isotope of each element, and the same by relaxation times, which treat every collision as resisting the flow. Tunnelling between modes gives 59% of it, or 0.43 W/(m K), which is left out of the shares of the heat above. Our own correction for the longest sound waves, which phono3py's mesh samples poorly, gives 4% of the conductivity. In grains of 100 nm, whose walls scatter every phonon, it is 0.71 W/(m K), or 97% as much. That includes 0.43 W/(m K) of tunnelling, which was calculated again with the walls' scattering added to the modes' widths. Of the heat in those grains, tunnelling aside, half is carried below 130 cm⁻¹ and nine tenths below 355, and the lowest three branches carry 43%. With tunnelling, the conductivity within such a grain is 0.75 W/(m K) along a, 0.75 along b and 0.63 along c. Tunnelling isn't calculated again for the mean values without four-phonon scattering and with one isotope of each element, but is held at 0.43 W/(m K).", "By the fitted force constants, the lowest optical mode at Γ is 62 cm⁻¹, moving the atoms mostly perpendicular to c, with 46% of its kinetic energy on K, 28% on Mn and 26% on F (24% on F3); and the lowest mode of the waves that double the cell, at q = (1/2, 1/2, 0), is 28 cm⁻¹, with 76% of its kinetic energy on F (49% on F2 and 21% on F3) and 24% on K. Under 40 cm⁻¹ the fit can be off by tens of cm⁻¹, and can hide a weak instability. A mode can be low because its atoms are heavy, so these shares needn't show which atom is held most loosely.", "At 600 K its phonons are strongly damped. Heat then also shifts their frequencies, which is left out, and can change the value by a third or more.", "A separate calculation of its harmonic spectrum, by frozen waves, found no imaginary mode at its own wavevectors."]}, "run_times": {"this_property": ["Drawing of randomly displaced supercells: 2 s on 4 vCPUs (AMD EPYC).", "r²SCAN+U single point, 44 runs (spin-polarised): from 14 s (72 atoms, 2 k-points) to 76 s (120 atoms, 6 k-points) on 16 vCPUs, summing to 24 min.", "PBEsol+U single point (24 atoms, 32 k-points, spin-polarised): 15 s on 4 vCPUs (AMD EPYC).", "PBEsol+U single point (24 atoms, 100 k-points, spin-polarised): 14 s on 16 vCPUs (AMD EPYC).", "PBEsol+U relaxation (24 atoms, 32 k-points, spin-polarised, 4 steps): 16 s on 16 vCPUs (AMD EPYC).", "PBEsol+U single point with band energies, 2 runs (24 atoms, 100 k-points, spin-polarised): 20 s (bands at 25 k-points) and 31 s (bands at 75 k-points) on 16 vCPUs (AMD EPYC).", "PBEsol+U DFPT permittivity and Born charges with their ground state (24 atoms, 36 k-points, spin-polarised): 2.8 min on 16 vCPUs (AMD EPYC).", "phono3py and FourPhonon, phonon Boltzmann transport with three-phonon scattering and randomly sampled four-phonon processes, after a fit of force constants to given forces (12 atoms, 726 three-phonon q-points): 4.9 min on 16 vCPUs (AMD EPYC).", "Together these used 8.9 vCPU-hours."]}}